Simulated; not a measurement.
{"formula": "Ba6InSi2", "space_group": "Immm", "property": "Bader charges", "method": {"name": "r²SCAN, with Bader's analysis of the density", "program": "our DFT code", "known_error": "In our tests on over 100 crystals, our DFT code's and VASP's mean charges of an element differed by 0.01 e in the median, and by about 0.3 e at most, in perchlorates, where our DFT code's match a calculation with all the electrons."}, "notes": ["Sites are numbered by element in the order of the structure's list, and are given only where an element's atoms differ by 0.05 e or more.", "A range is over the atoms of one site, which the magnetic order or its distortion makes unlike.", "A Bader charge is not an oxidation state: in a salt it's usually smaller, and in an alloy it also counts how the atoms share the space.", "Our own script averages the atoms' charges, and gives any maximum of the density on a bond between two like atoms of a non-metal or metalloid to those atoms.", "Electrons between the atoms, as in an electride, count as an atom's unless the density has a maximum there."], "caution": "The crystal's structure or ground state is in some doubt; see the notes after the results.", "values": {"mean_charges_e": {"Ba": 0.96, "In": -2.02, "Si": -1.63}, "charges_of_unlike_sites_e": {"Ba1": {"from": 0.83, "to": 0.93}, "Ba2": 0.99, "Ba3": 1.0, "In1": -1.96, "In2": -2.09}, "mean_basin_volumes_Å3": {"Ba": 37.3, "In": 69.5, "Si": 40.3}, "electrons_outside_the_atoms_per_formula_unit": 0.46}, "structure": {"cell": {"a": 11.251, "b": 11.533, "c": 11.845}, "sites": [["Ba", "8l", 0, 0.207, 0.2284], ["Ba", "8m", 0.3042, 0, 0.3246], ["Ba", "8n", 0.2886, 0.1787, 0], ["In", "2a", 0, 0, 0], ["In", "2c", 0.5, 0.5, 0], ["Si", "4g", 0, 0.3882, 0], ["Si", "4j", 0.5, 0, 0.1039]], "relaxed_in": "r²SCAN", "starting_structure": "a calculated one from the Alexandria database"}, "ground_state": {"method": "r²SCAN", "program": "our DFT code", "energy_above_hull_meV_per_atom": 46, "magnetic_order": "antiferromagnetic"}, "notes_on_the_results": {"notes": ["The density has maxima away from the nuclei, whose 0.46 electrons per formula unit belong to no atom.", "The basins leave out 3% of the cell, where the density is under 0.001 electrons per bohr³ or belongs to no atom.", "The remaining notes are on the crystal's structure and ground state.", "DFT often gives a metal weak moments that the real one lacks, so this one's may not be real.", "In its magnetic order, a distortion strains the crystal by up to 0.3% and shifts atoms by up to 0.05 Å, which is averaged out in the structure that is given."]}, "run_times": {"this_property": ["Our DFT code, r²SCAN single point with Bader charges, with its SCF unconverged (36 atoms, 60 k-points, spin-polarised): 28 min on 16 vCPUs (AMD EPYC).", "Our DFT code, r²SCAN single point with Bader charges (36 atoms, 60 k-points, spin-polarised): 36 min on 32 vCPUs (Intel Xeon).", "Together these used 27 vCPU-hours."]}}